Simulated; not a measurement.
{"material": "amorphous B₀.₇La₀.₃O₁.₅ on 4H-SiC", "family": "amorphous insulators on GaN and silicon carbide", "design": {"channel": "4H-SiC", "host": "B", "guest": "La", "share": 0.3, "nitrogen": 0}, "what": "one cell of amorphous B₀.₇La₀.₃O₁.₅", "formula": "La14B32O69", "method": "Quenched from the melt with the learned potential PET-MAD, which also gave the vibrations, and relaxed with its cell in r²SCAN (our DFT code). The gap with vibrations is from one snapshot, so its difference from the gap at rest is noisy. A gap is at Γ. It passes over one filled level for every 20 anions, and up to as many empty ones that are spread over fewer than ten atoms. The optical permittivity is from r²SCAN in VASP.", "check_against_measurements": {"summary": "Barriers for holes were compared with 18 photoemission values from three groups, mostly of simple oxides on GaN. A change of insulator within one group's values was 0.63 eV off, against 1.03 eV for predicting no change, but among the metal oxides alone it was hardly better than predicting no change. Barriers for electrons failed the same check (1.6 eV off, no better than no change), and oxynitrides, the interface's own dipole and the other properties are unchecked.", "properties": {"barrier for holes": {"bar": "missed, with an error in a change of 0.63 eV, where 0.5 was allowed and predicting no change gives 1.03", "least_change_taken_as_resolved": "0.65 eV"}}, "failed": {"barrier for electrons": "an error in a change of 1.63 eV, against a bar of 0.50 and 1.60 for predicting no change"}}, "known_limit": "Against 12 measured cases on GaN and SiC, ten of this method's conduction edges were within about 0.8 eV, as often high as low. MgO's was about 3 eV too low, and that of an oxide of Al and Ti 1.5 eV too high. So a change in the barrier for electrons between insulators was no better than predicting none.", "caveats": ["By our own rule, a cell is partly crystallised if its cations' strongest Bragg peak is over half a perfect crystal's. Glassy ones have 0.15 to 0.4 of it, and some lie between.", "The hybrid's gaps of these glasses can miss those of real films by about 2 eV either way. Silica's is 9.9 eV against a measured 8.9 (Afanas'ev and Stesmans, 2000), and MgO's barriers on GaN are 2.3 eV for holes and 0.1 for electrons, against a measured 1.2 and 2.8 (Supardan and colleagues, 2019)."], "quench_ps": 14.1, "partly_crystallised": false, "density_g_cm3": 3.548, "optical_permittivity_zz": 2.701, "gap_ev": {"r2scan": 5.094, "hse06": 6.299, "dielectric_dependent_pbe0": 8.157, "dielectric_dependent_pbe0_with_vibrations": 7.909}, "cations": {"B": {"anions_around": 3.0, "median_bond_angstrom": 1.382}, "La": {"anions_around": 7.786, "median_bond_angstrom": 2.553}}, "largest_force_left_ev_angstrom": 0.052, "structure_from_learned_potential": {"lattice_angstrom": [[11.722, 0.0, 0.0], [0.0, 11.722, 0.0], [0.0, 0.0, 11.722]], "sites_fractional": [["O", 0.1412, 0.6655, 0.2035], ["O", 0.9734, 0.442, 0.4911], ["O", 0.5614, 0.4711, 0.5836], ["O", 0.1799, 0.2864, 0.0906], ["B", 0.7378, 0.095, 0.3915], ["O", 0.5483, 0.6968, 0.8117], ["O", 0.0995, 0.1656, 0.9502], ["B", 0.0106, 0.2159, 0.247], ["La", 0.5882, 0.2726, 0.2871], ["B", 0.7293, 0.846, 0.3227], ["O", 0.3314, 0.5954, 0.168], ["B", 0.9451, 0.3057, 0.7087], ["B", 0.5267, 0.3771, 0.5296], ["O", 0.5143, 0.7027, 0.6116], ["B", 0.7337, 0.4947, 0.2605], ["O", 0.274, 0.7245, 0.7067], ["B", 0.9851, 0.7367, 0.9185], ["La", 0.8071, 0.0797, 0.1364], ["B", 0.9306, 0.4911, 0.5858], ["B", 0.1501, 0.749, 0.4298], ["O", 0.8881, 0.7787, 0.8589], ["O", 0.8183, 0.5085, 0.6108], ["O", 0.3612, 0.7792, 0.2576], ["O", 0.0094, 0.5209, 0.6741], ["B", 0.1424, 0.9842, 0.6136], ["B", 0.2142, 0.5867, 0.1679], ["O", 0.2814, 0.4229, 0.9767], ["O", 0.5179, 0.289, 0.0825], ["O", 0.224, 0.7103, 0.5157], ["O", 0.7412, 0.4053, 0.182], ["O", 0.3721, 0.356, 0.301], ["B", 0.2181, 0.7716, 0.621], ["O", 0.2931, 0.2054, 0.629], ["La", 0.6577, 0.9409, 0.5881], ["La", 0.5175, 0.9615, 0.2748], ["O", 0.7635, 0.1214, 0.9186], ["La", 0.2484, 0.6109, 0.8704], ["B", 0.5276, 0.7634, 0.7132], ["O", 0.0803, 0.037, 0.534], ["O", 0.6221, 0.0798, 0.4067], ["O", 0.2645, 0.1808, 0.8292], ["O", 0.0167, 0.7997, 0.0145], ["O", 0.2374, 0.2559, 0.3752], ["O", 0.2551, 0.0454, 0.9829], ["B", 0.0918, 0.2187, 0.0551], ["La", 0.9688, 0.9229, 0.3863], ["O", 0.643, 0.5152, 0.8057], ["O", 0.2126, 0.4663, 0.3958], ["O", 0.8968, 0.2445, 0.6231], ["O", 0.7778, 0.2797, 0.0346], ["La", 0.0182, 0.5306, 0.317], ["La", 0.6906, 0.6493, 0.5034], ["B", 0.3665, 0.0412, 0.03], ["La", 0.2008, 0.8535, 0.1196], ["O", 0.2614, 0.7518, 0.9899], ["La", 0.371, 0.5656, 0.5792], ["O", 0.7695, 0.1738, 0.3076], ["O", 0.043, 0.7177, 0.4183], ["O", 0.6313, 0.8265, 0.3862], ["O", 0.4071, 0.3453, 0.5379], ["B", 0.5459, 0.5785, 0.8045], ["B", 0.2146, 0.3974, 0.0649], ["O", 0.3844, 0.9628, 0.109], ["B", 0.3181, 0.8398, 0.3573], ["O", 0.1686, 0.4807, 0.136], ["O", 0.4409, 0.1263, 0.9963], ["O", 0.0016, 0.1962, 0.1249], ["O", 0.597, 0.1101, 0.1339], ["O", 0.1493, 0.8665, 0.6163], ["O", 0.8278, 0.7943, 0.3516], ["O", 0.7063, 0.1078, 0.7206], ["O", 0.6503, 0.2864, 0.8731], ["O", 0.0113, 0.3213, 0.2908], ["B", 0.2513, 0.1422, 0.7176], ["B", 0.5306, 0.5766, 0.3096], ["B", 0.3935, 0.2687, 0.6283], ["B", 0.2681, 0.3764, 0.3619], ["O", 0.9762, 0.9311, 0.161], ["O", 0.7225, 0.9256, 0.2335], ["B", 0.4003, 0.6744, 0.2174], ["La", 0.8411, 0.5515, 0.8221], ["O", 0.0324, 0.6403, 0.8881], ["B", 0.947, 0.8802, 0.065], ["O", 0.4752, 0.2607, 0.7078], ["B", 0.7294, 0.2362, 0.9359], ["O", 0.3828, 0.9063, 0.4162], ["O", 0.5294, 0.8771, 0.7168], ["O", 0.6013, 0.3024, 0.4845], ["B", 0.7816, 0.3962, 0.0699], ["La", 0.4504, 0.3374, 0.8917], ["O", 0.8153, 0.0347, 0.4542], ["B", 0.5216, 0.1747, 0.0731], ["O", 0.622, 0.4993, 0.3069], ["O", 0.4383, 0.5256, 0.8038], ["La", 0.0455, 0.238, 0.4823], ["O", 0.8803, 0.3529, 0.792], ["O", 0.8534, 0.9169, 0.0003], ["O", 0.7558, 0.7815, 0.6063], ["O", 0.5152, 0.6493, 0.2171], ["B", 0.7466, 0.0625, 0.8152], ["O", 0.4095, 0.1521, 0.2945], ["O", 0.4633, 0.5827, 0.3998], ["O", 0.197, 0.8354, 0.3604], ["B", 0.1011, 0.4435, 0.6914], ["B", 0.8372, 0.8808, 0.8883], ["B", 0.2067, 0.1301, 0.9185], ["O", 0.0124, 0.1204, 0.3118], ["O", 0.2085, 0.4754, 0.7032], ["O", 0.065, 0.3285, 0.6967], ["La", 0.7004, 0.3136, 0.6746], ["O", 0.8193, 0.4807, 0.0076], ["O", 0.7807, 0.9468, 0.8139], ["O", 0.8176, 0.5526, 0.3058], ["O", 0.1947, 0.0429, 0.7036], ["B", 0.343, 0.2378, 0.3195]]}, "structure_after_r2scan": {"lattice_angstrom": [[11.336, -0.309, 0.433], [-0.309, 11.685, 0.197], [0.433, 0.197, 12.022]], "sites_fractional": [["O", 0.1285, 0.6517, 0.2058], ["O", 0.9611, 0.4246, 0.5032], ["O", 0.5735, 0.4866, 0.5845], ["O", 0.1912, 0.2808, 0.0928], ["B", 0.7372, 0.105, 0.3872], ["O", 0.6296, 0.6606, 0.769], ["O", 0.0936, 0.1619, 0.969], ["B", 0.0121, 0.1953, 0.2688], ["La", 0.5939, 0.2767, 0.2866], ["B", 0.72, 0.8543, 0.311], ["O", 0.3308, 0.5987, 0.1723], ["B", 0.9435, 0.307, 0.7188], ["B", 0.5375, 0.3943, 0.5303], ["O", 0.5456, 0.7261, 0.6046], ["B", 0.7378, 0.4957, 0.2387], ["O", 0.2797, 0.7351, 0.6942], ["B", 0.9849, 0.7397, 0.9027], ["La", 0.8092, 0.0763, 0.1213], ["B", 0.9346, 0.4975, 0.5856], ["B", 0.1197, 0.7209, 0.4468], ["O", 0.8946, 0.7849, 0.8416], ["O", 0.8237, 0.5345, 0.6096], ["O", 0.3392, 0.7799, 0.2628], ["O", 0.0193, 0.5268, 0.6618], ["B", 0.1351, 0.9729, 0.6276], ["B", 0.2102, 0.5805, 0.1711], ["O", 0.2827, 0.4359, 0.9765], ["O", 0.5195, 0.3008, 0.0908], ["O", 0.1991, 0.6929, 0.5264], ["O", 0.7745, 0.4023, 0.1747], ["O", 0.3813, 0.3622, 0.3122], ["B", 0.2064, 0.7649, 0.6188], ["O", 0.2955, 0.2001, 0.6345], ["La", 0.6465, 0.9469, 0.5804], ["La", 0.5013, 0.9667, 0.283], ["O", 0.7833, 0.1249, 0.9006], ["La", 0.2511, 0.6219, 0.8664], ["B", 0.5775, 0.752, 0.7108], ["O", 0.0667, 0.0325, 0.5642], ["O", 0.6154, 0.0874, 0.4059], ["O", 0.2539, 0.1666, 0.8293], ["O", 0.0133, 0.7992, 0.9957], ["O", 0.2337, 0.2658, 0.3975], ["O", 0.2481, 0.0397, 0.9904], ["B", 0.0953, 0.2113, 0.0718], ["La", 0.9482, 0.907, 0.4394], ["O", 0.6255, 0.4646, 0.8072], ["O", 0.2178, 0.478, 0.3946], ["O", 0.8949, 0.2268, 0.6546], ["O", 0.7831, 0.2785, 0.0224], ["La", 0.0092, 0.5027, 0.3221], ["La", 0.717, 0.661, 0.4826], ["B", 0.3539, 0.0485, 0.0455], ["La", 0.182, 0.8438, 0.1223], ["O", 0.2592, 0.7477, 0.994], ["La", 0.3845, 0.5836, 0.5772], ["O", 0.7767, 0.1695, 0.2922], ["O", 0.011, 0.6776, 0.4412], ["O", 0.6257, 0.8404, 0.3911], ["O", 0.4122, 0.3583, 0.5465], ["B", 0.5631, 0.5572, 0.7827], ["B", 0.2182, 0.3971, 0.0685], ["O", 0.3637, 0.9732, 0.1288], ["B", 0.2886, 0.8291, 0.3633], ["O", 0.1678, 0.4711, 0.1438], ["O", 0.4315, 0.14, 0.0128], ["O", 0.0039, 0.1861, 0.1492], ["O", 0.5892, 0.119, 0.1389], ["O", 0.1315, 0.8546, 0.6167], ["O", 0.8216, 0.8022, 0.3272], ["O", 0.6901, 0.1006, 0.7236], ["O", 0.643, 0.264, 0.8797], ["O", 0.009, 0.301, 0.3109], ["B", 0.2505, 0.1293, 0.7218], ["B", 0.5469, 0.5912, 0.2882], ["B", 0.3927, 0.2775, 0.6353], ["B", 0.2722, 0.3857, 0.3719], ["O", 0.9763, 0.9388, 0.128], ["O", 0.7055, 0.9268, 0.22], ["B", 0.3923, 0.6852, 0.2188], ["La", 0.8324, 0.5611, 0.8116], ["O", 0.0299, 0.6427, 0.8738], ["B", 0.9449, 0.884, 0.0405], ["O", 0.4712, 0.2729, 0.7138], ["B", 0.7362, 0.2307, 0.9281], ["O", 0.3534, 0.8925, 0.4236], ["O", 0.5749, 0.8562, 0.7488], ["O", 0.6121, 0.3242, 0.4778], ["B", 0.7812, 0.3942, 0.0571], ["La", 0.458, 0.3457, 0.9], ["O", 0.8099, 0.0613, 0.4624], ["B", 0.517, 0.1863, 0.0828], ["O", 0.6181, 0.5108, 0.2352], ["O", 0.4422, 0.5497, 0.7868], ["La", 0.0312, 0.2205, 0.4973], ["O", 0.8709, 0.3652, 0.7885], ["O", 0.8489, 0.9157, 0.9816], ["O", 0.7978, 0.827, 0.5582], ["O", 0.5115, 0.6784, 0.2179], ["B", 0.7537, 0.0642, 0.8046], ["O", 0.4041, 0.1567, 0.3155], ["O", 0.5165, 0.5874, 0.3966], ["O", 0.1641, 0.8122, 0.3723], ["B", 0.1074, 0.4509, 0.6862], ["B", 0.845, 0.8869, 0.8708], ["B", 0.1988, 0.1217, 0.9268], ["O", 0.0247, 0.0994, 0.3302], ["O", 0.2183, 0.4861, 0.6998], ["O", 0.0662, 0.3351, 0.6989], ["La", 0.6951, 0.3064, 0.6783], ["O", 0.7934, 0.4857, 0.9904], ["O", 0.8023, 0.9564, 0.7954], ["O", 0.8048, 0.5459, 0.311], ["O", 0.2014, 0.0223, 0.7077], ["B", 0.3419, 0.2447, 0.3391]]}, "run_times": ["r²SCAN and HSE06 on the channel's crystal in our DFT code (8 atoms): 8 s on 16 vCPUs (Intel Xeon).", "melt, quench and vibrations of the glass with PET-MAD, 6 runs (115 atoms): 2,564 to 2,788 s each on 4 vCPUs (AMD EPYC).", "r²SCAN relaxation of the glass in our DFT code, 6 runs (115 atoms): 233 to 749 s each on 16 vCPUs (AMD EPYC).", "levels of the glass in our DFT code, once with HSE06 and twice with dielectric-dependent PBE0, 6 runs (115 atoms): 263 to 948 s each on 16 vCPUs (AMD EPYC, Intel Xeon).", "melt and quench of the insulator on the channel with PET-MAD, 10 runs (290 atoms): 742 to 2,698 s each on 16 vCPUs (AMD EPYC, Intel Xeon).", "r²SCAN relaxation of the stack in our DFT code, 10 runs (386 atoms): 237 to 485 s each on 16 vCPUs (AMD EPYC, Intel Xeon)."]}